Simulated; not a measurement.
{"formula": "Li2ZnSnSe4", "space_group": "Pc", "property": "surface energy and band edges", "of": {"face": "(1 0 -2)", "terminations": ["Se, with Zn at 0.66 Å, Se at 1.30 Å and Sn at 1.96 Å beneath it as cut", "Li, with Se at 0.64 Å and Li at 1.35 Å beneath it as cut"]}, "method": {"name": "r²SCAN on a slab", "program": "dft"}, "notes": ["The cut breaks 7.9 Li–Se (2.54 to 2.59 Å) and 2.6 Zn–Se (2.46 Å) bonds per nm², for the two new faces together.", "The slab's two sides differ, so its energy and stress are their means, and any pair of numbers is in the order of the terminations.", "The slab is bare and stoichiometric. A learned potential (PET-OMat) chose its cut.", "The values leave out spin–orbit coupling.", "The remaining notes are on the crystal's structure and ground state.", "The gap in r²SCAN is typically 20 to 30% too narrow, by our tests."], "caution": "Some of these results are doubtful; see the notes after them.", "structure": {"cell": {"a": 6.732, "b": 7.068, "c": 10.738, "beta": 128.78}, "sites": [["Li", "2a", 0, 0.1598, 0], ["Li", "2a", 0.2534, 0.335, 0.755], ["Zn", "2a", 0.7475, 0.3249, 0.2509], ["Sn", "2a", 0.4995, 0.1729, 0.5028], ["Se", "2a", 0.1166, 0.1822, 0.4982], ["Se", "2a", 0.382, 0.3277, 0.2515], ["Se", "2a", 0.6275, 0.1673, 0.0086], ["Se", "2a", 0.8689, 0.3455, 0.7507]], "relaxed_in": "r²SCAN", "starting_structure": "a measured one from the Crystallography Open Database", "slab": {"atoms": 48, "thickness_A": 15.7, "surface_cell": {"a": 7.07, "b": 10.75, "gamma": 90.0}}}, "values": {"mean_surface_energy_J_per_m2": null, "ionisation_energy_eV": null, "electron_affinity_eV": null}, "ground_state": {"method": "r²SCAN", "program": "dft", "energy_above_hull_meV_per_atom": 0, "magnetic_order": "none"}, "notes_on_the_results": {"notes": ["As cut, the slab has an electric field inside, from a polar cut or from charge that passes between its sides, and it wasn't relaxed. Another termination of this face needn't have one. Such a field tilts a slab's levels, and makes its energy depend on its thickness. So its figures are unreliable, and none is given as a value."], "on_the_method": {"known_error": "None applies, since it gives no value."}}, "run_times": {"this_property": ["The learned potential PET-OMat, first guess at the structure, which DFT may not use (16 atoms): 8 s on 4 vCPUs (Intel Xeon).", "The learned potential PET-OMat, screening and relaxations of candidate slabs, 5 runs (at most 128 atoms): from 68 s (1 face) to 17 min (16 faces) on 16 vCPUs, summing to 23 min.", "r²SCAN relaxation in a fixed cell (32 atoms, 6 k-points, cell with vacuum, 4 steps): 3.4 min on 4 vCPUs (AMD EPYC 7R43).", "r²SCAN relaxation in a fixed cell (48 atoms, 6 k-points, cell with vacuum, 5 steps): 17 s on 16 vCPUs (AMD EPYC).", "r²SCAN single point, 7 runs: from 16 s (16 atoms, 36 k-points) to 53 s (32 atoms, 9 k-points, cell with vacuum) on 4 vCPUs, summing to 3.7 min.", "r²SCAN single point, 14 runs: from 18 s (48 atoms, 6 k-points, cell with vacuum) to 3.6 min (48 atoms, 48 k-points, cell with vacuum) on 16 vCPUs, summing to 22 min.", "r²SCAN single point with band energies (48 atoms, 9 k-points, bands at 20 k-points, cell with vacuum): 2.2 min on 16 vCPUs (Intel Xeon).", "r²SCAN single point with band energies, 2 runs (16 atoms, bands at 1 k-point): 22 s (3×3×3 k-mesh) and 37 s (36 k-points) on 4 vCPUs (Intel Xeon).", "HSE06 single point with band energies (16 atoms, 36 k-points, bands at 3 k-points): 1.9 min on 16 vCPUs (Intel Xeon).", "HSE06 single point (32 atoms, 4 k-points, cell with vacuum): 95 s on 16 vCPUs (Intel Xeon).", "Together these used 14 vCPU-hours.", "These runs were for 7 cuts of its faces together."]}}